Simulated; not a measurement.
{"formula": "SmScGe", "space_group": "I4/mmm", "property": "magnetic moments under pressure", "method": {"name": "r²SCAN, from cells of slightly less and more volume with the shape and atoms relaxed, at 0 K", "program": "our DFT code", "known_error": "In our tests of r²SCAN on three strongly magnetic metals, the net moment's fall with pressure was within 12% of the measured one in two of them, but three times too small in YFe₂, and in 29 crystals whose d ln m/d ln V was 1 or more, another meta-GGA found no magnetic order in half, and typically differed by a factor of two in the rest; none of those tests used our PAW files with 4f in the core."}, "notes": ["The remaining notes are on the crystal's structure and ground state.", "Sm is calculated as trivalent, with its 4f electrons held in the core, so their moment and levels are left out. Its PAW file is pslibrary's, regenerated with an added f projector that was set by agreement with VASP.", "r²SCAN can give a metal moments that are too large, or that the real one lacks, and can choose the wrong order."], "values": {"log_moment_slope_with_log_volume": 0.13, "hydrostatic_bulk_modulus_GPa": 73.6}, "structure": {"cell": {"a": 4.281, "c": 15.799}, "sites": [["Sm", "4e", 0, 0, 0.1776], ["Sc", "4c", 0, 0.5, 0], ["Ge", "4e", 0, 0, 0.3759]], "relaxed_in": "r²SCAN", "starting_structure": "a calculated one from the Open Quantum Materials Database"}, "ground_state": {"method": "r²SCAN", "program": "our DFT code", "energy_above_hull_meV_per_atom": 0, "magnetic_order_without_4f_moments": "ferromagnetic"}, "notes_on_the_results": {"notes": ["With 2% less and more volume (steps of 0.02 in ln V), and the shape and atoms relaxed, in the same magnetic order, the pressure changes by +1.53 and −1.41 GPa, which is a bulk modulus of 73.6 GPa. Each 1% of volume changes a by 0.36% and c by 0.28%.", "The integral of the spin density's size, which is 0.38 μB per atom, changes by −0.40% when squeezed and by +0.13% when stretched, so d ln m/d ln V is 0.13. The net moment changes by +0.001 and −0.004 μB per formula unit."]}, "run_times": {"this_property": ["Our DFT code, r²SCAN relaxation in a fixed cell, 5 runs (6 atoms, 576 k-points, spin-polarised): from 14 s (2 steps) to 27 s (4 steps) on 16 vCPUs (AMD EPYC), summing to 93 s."]}}